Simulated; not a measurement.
{"formula": "LiTiF5", "space_group": "C2/c", "property": "point defect", "of": {"defect": "interstitial H"}, "method": {"name": "DD-RSH-CAM supercell at one k-point, with the atoms held where r²SCAN left them after a search in PBEsol, and corrected for its size", "program": "Our DFT code for the hybrid's energies, with VASP 6.6.1 for the search and the defect's orbitals, our DFT code for the band gap and the permittivities, and pydefect 0.10.1 for the correction", "known_error": "This sort of defect wasn't checked systematically, but donors' levels deeper than 0.1 eV were 0.4 eV from measured ones on average, and anion vacancies' 0.2 eV. Those checks against measurement, and any on this hybrid's levels in the notes, took its energies from VASP, and weren't repeated with our DFT code's, which are used here."}, "notes": ["Charges from +1 to −1 were calculated, in a supercell of 70 atoms whose images lie 10.1 Å apart. There, at one mean-value k-point, away from Γ, VASP relaxed eleven defect structures with PBEsol, and then, with r²SCAN, the best at each charge that the defect held. A relaxation stops, often at its first step in the second functional, once it is predicted to gain under 4 meV more in the first or 8 meV in the second, and that gain is counted. One that runs out of steps may have up to 50 meV left. The size correction (after Kumagai and Oba) uses a static permittivity of 5 to 26 by axis.", "Only its likeliest places were calculated, so a lower one may have been missed. Only the nearest neighbours are listed, so longer bonds may be left out.", "The remaining notes are on the crystal's structure and ground state.", "The gap of a halide in r²SCAN is typically 25 to 35% too narrow, by our tests."], "caution": "Some of these results are doubtful; see the notes after them.", "structure": {"cell": {"a": 8.129, "b": 6.733, "c": 7.559, "beta": 118.66}, "sites": [["Li", "4e", 0, 0.4414, 0.25], ["Ti", "4a", 0, 0, 0], ["F", "4e", 0, 0.9296, 0.25], ["F", "8f", 0.0299, 0.2632, 0.4564], ["F", "8f", 0.2445, 0.4653, 0.861]], "relaxed_in": "r²SCAN", "starting_structure": "a calculated one from the Alexandria database"}, "values": {"host_band_gap_eV": 10.8, "stable_charges": [1, 0, -1], "transition_levels": [{"charges": "+1/0", "above_valence_band_eV": 8.13, "below_conduction_band_eV": 2.67}, {"charges": "0/-1", "above_valence_band_eV": 9.92, "below_conduction_band_eV": 0.88}]}, "ground_state": {"method": "r²SCAN", "program": "our DFT code", "energy_above_hull_meV_per_atom": 12, "magnetic_order": "none"}, "notes_on_the_results": {"notes": ["VASP then ran DD-RSH-CAM on three of the defect's structures and on the perfect cell, with the atoms held. Those are the states that were stable in r²SCAN or might become so, and the hybrid hasn't tested any other charge. The valence-band top is the perfect cell's highest level, moved by r²SCAN's step from its k-point to the true top, and the gap of 10.8 eV is DD-RSH-CAM's by our DFT code. DD-RSH-CAM's share of exact exchange falls from 100% at short range to 44% at long range, which is the inverse of the crystal's electronic permittivity, and is half way between at 0.4 Å. Where a band edge is made of d levels whose shell isn't full, DD-RSH-CAM's gap can be far too wide: by 1 to 3 eV in the monoxides from MnO to NiO (Liu et al., 2020, J. Phys.: Condens. Matter 32, 015502). In our tests it is 0.7 eV too wide in TiO₂, whose shell is empty, and in LiCoO₂, whose cobalt has no moment, it is 6.5 eV where HSE06 gives 4.2. Our DFT code then ran each of VASP's DD-RSH-CAM supercells again, with its own PAW files, starting from VASP's spins, and sought no other spin. The hybrid's energies and forces, the potentials for its size corrections and the perfect cell's levels are all our DFT code's. VASP's runs give only the shapes and heights of the defect's orbitals, which decide whether a state counts, and the atoms' shares of the spin.", "As the Fermi level rises through the gap, the defect's charge goes from +1 to 0, then −1. (+1/0) lies 8.13 eV above the valence-band top and 2.67 eV below the conduction-band bottom. (0/−1) lies 9.92 eV above the valence-band top and 0.88 eV below the conduction-band bottom.", "Counting from the valence-band top, the study from r²SCAN's energies, in HSE06's gap of 6.4 eV, has (+1/0) at 5.27 eV; (0/−1) at 6.23 eV. That puts (+1/0) 1.10 eV and (0/−1) 0.14 eV below HSE06's conduction-band bottom. That study's figures are by VASP.", "At a charge of +1, it has 2 F at 1.08 to 1.25 Å. At a charge of 0, with one unpaired electron and 97% of the atoms' spin on one Ti, it has 2 F at 1.09 to 1.22 Å. At a charge of −1, it has 2 Ti at 1.78 Å, 3 F at 2.05 Å and 1 Li at 2.10 Å, and one Li atom has moved 0.9 Å towards it.", "At a charge of 0, DD-RSH-CAM leaves a force of 2.8 eV/Å, net of any in the perfect cell, on an atom, so that state might gain up to some tenths of an eV by relaxing.", "In the study in r²SCAN, the last electron at a charge of −1 is bound hardly more deeply, if at all, than one that traps itself in the perfect crystal, which gains 1.35 eV with its self-interaction avoided. So it may belong or pass to the host, and that charge may not be stable."]}, "run_times": {"this_property": ["Our DFT code, r²SCAN DFPT permittivity and Born charges with their ground state (14 atoms, 63 k-points, further k-points of its own for the field's response): 8 s on 16 vCPUs (AMD EPYC).", "Our DFT code, RPA@r²SCAN dielectric matrix at one q-point with its ground state (14 atoms, 3 k-points, 757 empty bands, 150 eV screening cutoff): 10 s on 16 vCPUs (Intel Xeon).", "Our DFT code, DD-RSH-CAM single point (14 atoms, 32 k-points): 43 s on 16 vCPUs (AMD EPYC).", "Our DFT code, DD-RSH-CAM's screened stand-in single point with band energies (14 atoms, 32 k-points, bands at 1 k-point): 51 s on 16 vCPUs (Intel Xeon).", "Our DFT code, r²SCAN single point (14 atoms, 63 k-points): 12 s on 4 vCPUs (Intel Xeon).", "Our DFT code, HSE06 single point with band energies (14 atoms, 32 k-points, bands at 1 k-point): 27 s on 16 vCPUs (Intel Xeon).", "Our DFT code, r²SCAN single point with band energies (14 atoms, 128 k-points, bands at 4 k-points): 10 s on 4 vCPUs (Intel Xeon).", "Our DFT code, r²SCAN DFPT Γ-point phonons, permittivity and Born charges with their ground state (14 atoms, 63 k-points, further k-points of its own for the field's response): 40 s on 16 vCPUs (Intel Xeon).", "pydefect, finite-size charge corrections, 15 runs: 2 to 5 s each on 4 vCPUs (AMD EPYC), summing to 34 s.", "Our DFT code, DD-RSH-CAM single point of a supercell, 4 runs (1 k-point): from 4.0 min (70 atoms) to 14 min (71 atoms, spin-polarised) on 4 vCPUs (Intel Xeon), summing to 32 min.", "Its runs, timed or not, include those on the perfect crystal, and the semilocal search for the defect's structures."]}}